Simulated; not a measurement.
{"formula": "PdGa", "space_group": "P2_13", "property": "optical response and colour of a metal", "method": {"name": "r²SCAN", "program": "dft", "known_error": "In our tests on 21 metals, its reflectance near 633 nm missed the measured one by 4 percentage points in the median, but by 19 to 28 in copper, TiN and AuAl₂, and in an earlier test by 38 in VN."}, "notes": ["The spectrum is that of independent particles, without local fields or spin–orbit coupling. The free electrons' damping isn't calculated, but taken as 0.1 eV. The transitions between bands are smeared by 0.1 eV, and their lifetimes, which would smooth peaks and dips, are left out.", "A reflectance is a flat surface's at normal incidence, and the colour is that of its mirror reflection in daylight. They and ε are means over polarisations. The film is free-standing and has that mean ε, and the sunlight is AM1.5G. The sphere is far smaller than the wavelength, and a value for a range is a mean over photon energy.", "The lowest plasmon is taken as the first energy at which ε₁ rises through zero with an ε₂ under 2, or under 5 if that zero is sharp. The strongest peak of energy loss can lie far higher. Over 8 eV ε₁ often grazes zero, so the plasmon can be many eV wide, and another zero could have counted. Its energy hasn't been tested against measurement."], "caution": "The crystal's structure or ground state is in some doubt; see the notes after the results.", "values": {"unscreened_plasma_energy_of_free_electrons_eV": 4.71, "lowest_plasmon_eV": 13.76, "interband_onset_eV": null, "reflectance_percent": {"450 nm": 51, "550 nm": 62, "633 nm": 56, "650 nm": 54}, "permittivity_at_633_nm": {"ε1": 5.9, "ε2": 27}, "interband_ε2": {"0.5 eV": 36, "0.75 eV": 48, "1 eV": 24, "1.25 eV": 20, "1.5 eV": 19, "2 eV": 27, "3 eV": 14, "5 eV": 6.4}, "colour_CIELAB": {"L*": 82, "a*": -6, "b*": 7, "C*": 9}, "sunlight_absorbed_by_an_opaque_piece_percent": 42, "daylight_through_a_10_nm_film_percent": 17, "absorption_of_a_small_sphere_in_water_um2_per_um3": {"400 to 700 nm": 15, "700 to 1350 nm": 6.1}, "mean_interband_ε2_from_800_to_2500_nm": 30}, "structure": {"cell": {"a": 4.905}, "sites": [["Pd", "4a", 0.3581, 0.3581, 0.3581], ["Ga", "4a", 0.6571, 0.6571, 0.6571]], "relaxed_in": "r²SCAN", "starting_structure": "a measured one from the Crystallography Open Database"}, "ground_state": {"method": "r²SCAN", "program": "dft", "energy_above_hull_meV_per_atom": 0, "magnetic_order": "none"}, "notes_on_the_results": {"notes": ["The mean ε₁ first rises through zero at 1.33 eV, but with an ε₂ of 20 that is too damped to count as a plasmon. The lowest zero that is sharp, or has little loss, is the plasmon at 13.76 eV.", "Up to 8 eV, the mean ε₂ of the transitions between bands has local peaks of 53 at 0.7 eV and 28 at 2.1 eV. It is already over 1 at 0.3 eV, the lowest energy that is looked at, so no onset is given. A clear window, in which it stays under 1 just above the plasmon, is looked for only where the plasmon lies under 5 eV.", "The absorption of a small sphere of it in water has no strong, clear peak between 0.5 and 5 eV, but rises to 66 μm² per μm³ by 5 eV. The sphere's plasmon needs ε₁ near −3.5 and a small ε₂.", "The remaining notes are on the crystal's structure and ground state.", "Learned potentials relaxed some other structures of this formula and put them higher, and DFT didn't calculate them, so one may still be lower."]}, "run_times": {"this_property": ["r²SCAN single point with independent-particle optics (8 atoms, 500 k-points, 57 empty bands): 4.0 min on 4 vCPUs (AMD EPYC)."]}}